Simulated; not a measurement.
{"formula": "AuPaI6", "space_group": "P-1", "property": "relaxed structure and formation energy", "method": {"name": "r²SCAN+rVV10", "program": "dft", "known_error": "On compounds of Pa to Cm in our tests, with or without rVV10, it missed over 50 measured formation enthalpies by 0.07 to 0.08 eV per atom and 147 volumes by 2.2% on average. Its competing phases and elements may have used any of our builds. Put on one zero, their energies agreed within 0.13 meV per atom in nine of ten, but about one magnetic run in fifty ended in another state."}, "notes": ["The values with spin–orbit coupling rest on a further run, with no atom moved. All the others leave it out. With Pa to Cm we haven't tested the coupling's effect on the formation energy against measurement, and it can differ much between functionals and between programs.", "The hull is built from a list of measured and predicted phases of these elements, in the same method. Most of those were relaxed by a learned potential and then loosely by DFT, which in a few left the potential's cell as it was.", "In our tests the cohesive energies of 22 transition metals missed by 0.4 eV per atom on average, and a compound carries its elements' errors in proportion.", "In our tests the cohesive energies of Th to Cm missed by up to 1 eV per atom.", "A label such as I1 counts that element's sites, in the structure's order.", "Our list of phases has no other structure of this formula, so none was compared.", "Few compounds of Pa have been made, so a missing competing phase is likelier than usual.", "Protactinium has no stable isotope, so this crystal is radioactive.", "Where empty 5f levels set the gap, that in r²SCAN+rVV10 can be far narrower than a hybrid functional's, and we haven't tested it against measurement.", "With spin–orbit coupling a gap in r²SCAN+rVV10 is usually too narrow, so it needn't be nearer the real one than the gap without."], "values": {"formation_energy_eV_per_atom": -0.77, "energy_above_hull_meV_per_atom": 12, "cohesive_energy_eV_per_atom": 3.19, "band_gap_eV": 1.19, "gap_is_direct": false, "least_direct_gap_eV": 1.22, "density_g_per_cm3": 6.04, "volume_Å3_per_atom": 40.88, "magnetic_order": "none", "formation_energy_with_spin_orbit_eV_per_atom": -0.767, "band_gap_with_spin_orbit_eV": 0.99, "least_direct_gap_with_spin_orbit_eV": 0.99, "dimensions_of_bonding": 1, "is_polar": false, "nearest_neighbours_Å": {"Au–I": 2.59, "Pa–I": 2.91}, "neighbours": {"Au": "6 I (2 at 2.59, 2 at 3.54 and 2 at 3.57 Å, the nearest two 180° apart)", "Pa": "6 I (2 at 2.91, 2 at 2.92 and 2 at 3.06 Å) [PaI₆ octahedron, angles 85 to 95°]", "I1": "1 Au at 2.59 Å and 1 Pa at 3.06 Å", "I2": "1 Pa at 2.92 Å and 1 Au at 3.54 Å", "I3": "1 Pa at 2.91 Å and 1 Au at 3.57 Å"}, "shortest_distances_of_other_pairs_Å": {"Au–Pa": 3.66}, "lowest_mixture_of_other_formulas": [{"formula": "PaI5", "space_group": "P-1", "share_of_atoms": 0.75, "formation_energy_eV_per_atom": -1.032, "structure_is_by_analogy": true}, {"formula": "AuI3", "space_group": "P2_1/c", "share_of_atoms": 0.167, "formation_energy_eV_per_atom": -0.049, "structure_is_by_analogy": true}, {"formula": "Au", "share_of_atoms": 0.083}], "energy_above_that_mixture_meV_per_atom": 12}, "structure": {"cell": {"a": 7.316, "b": 7.244, "c": 8.066, "alpha": 113.19, "beta": 93.58, "gamma": 118.81}, "sites": [["Au", "1a", 0, 0, 0], ["Pa", "1d", 0.5, 0, 0], ["I", "2i", 0.0976, 0.8276, 0.6977], ["I", "2i", 0.2518, 0.8149, 0.2287], ["I", "2i", 0.4313, 0.5332, 0.7635]], "relaxed_in": "r²SCAN+rVV10", "before_relaxation": {"source": "a calculated one from the Alexandria database", "space_group": "P-1", "cell": {"a": 7.482, "b": 8.015, "c": 8.568, "alpha": 115.43, "beta": 93.1, "gamma": 116.13}, "sites": [["Au", "1a", 0, 0, 0], ["Pa", "1d", 0.5, 0, 0], ["I", "2i", 0.1067, 0.8322, 0.7109], ["I", "2i", 0.2641, 0.841, 0.216], ["I", "2i", 0.4587, 0.5798, 0.7821]]}}, "notes_on_the_results": {"notes": ["DFT reaches this structure both by itself and after a learned potential has taken the relaxation's first steps. No distortion of lower symmetry was looked for, except any that an order of spins or orbitals brings, so the crystal may be unstable against one.", "Through its 6 I, Au shares faces with 2 Pa. Through its 6 I, Pa shares faces with 2 Au.", "The strongest bonds, judged by their lengths, form chains, and the shortest contact between those is I–I at 3.96 Å.", "The formation energy is relative to fcc Au, tetragonal Pa and solid I₂.", "No moments survive from a start with parallel spins.", "The band gap is indirect, from the zone-boundary point k = (0, 0, 0.5) to the zone-boundary point k = (0, 0.5, −0.5). The least direct gap lies at the zone-boundary point k = (0, 0, 0.5). Here k is in the reciprocal axes of the conventional cell."]}, "run_times": {"relaxation_and_ground_state": ["The learned potential PET-MAD, first guess at the structure, which DFT may not use (8 atoms): 11 s on 4 vCPUs (AMD EPYC).", "r²SCAN+rVV10 single point (8 atoms, 36 k-points, spin-polarised): 10 s on 16 vCPUs (Intel Xeon).", "r²SCAN+rVV10 single point, 2 runs (8 atoms, 3×3×3 k-mesh): 12 s and 32 s (spin-polarised) on 4 vCPUs (Intel Xeon).", "r²SCAN+rVV10 relaxation, 5 runs (8 atoms): from 8 s (3×3×3 k-mesh, 7 steps) to 30 s (4×4×4 k-mesh, 8 steps) on 16 vCPUs, summing to 81 s.", "r²SCAN+rVV10 single point with band energies, 2 runs (8 atoms, 36 k-points): 10 s (bands at 45 k-points) and 13 s (bands at 125 k-points) on 16 vCPUs (Intel Xeon).", "r²SCAN+rVV10+SOC single point with band energies, 2 runs (8 atoms, 3×3×3 k-mesh): 16 s (bands at 13 k-points) and 16 s (with a search for the band edges over many further k-points) on 16 vCPUs (Intel Xeon).", "Together these used 43 vCPU-minutes."]}}